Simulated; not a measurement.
{"formula": "Rb2NaUSe4", "space_group": "P2/m", "property": "relaxed structure and formation energy", "method": {"name": "r²SCAN+rVV10", "program": "dft", "known_error": "On compounds of Pa to Cm in our tests, with or without rVV10, it missed over 50 measured formation enthalpies by 0.07 to 0.08 eV per atom and 147 volumes by 2.2% on average. Its competing phases and elements may have used any of our builds. Put on one zero, their energies agreed within 0.13 meV per atom in nine of ten, but about one magnetic run in fifty ended in another state."}, "notes": ["A learned potential took the relaxation's first steps, and DFT finished it. No distortion of lower symmetry was looked for, except any that an order of spins or orbitals brings, so the crystal may be unstable against one.", "The values with spin–orbit coupling rest on a further run, with no atom moved and the spins started along c. All the others leave it out. With Pa to Cm we haven't tested the coupling's effect on the formation energy against measurement, and it can differ much between functionals and between programs.", "The hull is built from a list of measured and predicted phases of these elements, in the same method. Most of those were relaxed by a learned potential and then loosely by DFT, which in a few left the potential's cell as it was.", "In our tests the cohesive energies of Th to Cm missed by up to 1 eV per atom.", "A label such as Rb1 counts that element's sites, in the structure's order.", "The formation energy is relative to bcc Rb, bcc Na, α-U and trigonal Se.", "Our list of phases has no other structure of this formula, so none was compared.", "A partly filled 5f shell has several states in r²SCAN, and a calculation can end in one that is up to 0.1 eV per atom above the lowest, with another gap and another ranking of the magnetic orders.", "The moments on uranium are the spins alone, without the orbital moment, which opposes the spin and is usually as large or larger. The real moments on uranium, and their order, may be quite different, or they may vanish.", "Uranium has no stable isotope, so this crystal is radioactive.", "Its gap is called direct or indirect in the zone of the magnetic cell, which is twice as large as the crystal's primitive cell and folds its bands. r²SCAN puts the filled 5f levels of uranium too high and the empty ones too low, so the real gap may be much wider than r²SCAN's.", "With spin–orbit coupling a gap in r²SCAN+rVV10 is usually too narrow, so it needn't be nearer the real one than the gap without.", "r²SCAN+rVV10 can choose the wrong magnetic order, or give one to a crystal that really has none."], "values": {"formation_energy_eV_per_atom": -1.446, "energy_above_hull_meV_per_atom": 16, "cohesive_energy_eV_per_atom": 3.9, "band_gap_eV": 0.94, "gap_is_direct": false, "least_direct_gap_eV": 1.01, "density_g_per_cm3": 5.06, "volume_Å3_per_atom": 30.71, "magnetic_order": "antiferromagnetic", "kind_of_order_is_decided_in_this_method": true, "net_moment_μB_per_formula_unit": 0.0, "formation_energy_with_spin_orbit_eV_per_atom": -1.458, "band_gap_with_spin_orbit_eV": 0.8, "dimensions_of_bonding": 3, "is_polar": false, "nearest_neighbours_Å": {"U–Se": 2.67, "Na–Se": 2.98, "Rb–Se": 3.32}, "neighbours": {"Rb1": "6 Se (4 at 3.49 and 2 at 3.58 Å) [RbSe₆ octahedron, angles 76 to 104°]", "Rb2": "6 Se (2 at 3.32 and 4 at 3.35 Å)", "Na": "6 Se (2 at 2.98 and 4 at 3.02 Å) [NaSe₆ octahedron, angles 80 to 100°]", "U": "6 Se (2 at 2.67 and 4 at 2.84 Å) [USe₆ octahedron, angles 82 to 98°]", "Se1": "1 U at 2.67 Å, 2 Na at 3.02 Å and 3 Rb (2 at 3.35 and 1 at 3.58 Å)", "Se2": "2 U at 2.84 Å, 1 Na at 2.98 Å and 3 Rb (1 at 3.32 and 2 at 3.49 Å)"}, "lowest_mixture_of_other_formulas": [{"formula": "Rb3USe4", "space_group": "P2/c", "share_of_atoms": 0.667, "formation_energy_eV_per_atom": -1.481, "structure_is_from": "Alexandria"}, {"formula": "Na3USe4", "space_group": "P2/c", "share_of_atoms": 0.333, "formation_energy_eV_per_atom": -1.425, "structure_is_from": "Alexandria"}], "energy_above_that_mixture_meV_per_atom": 16}, "structure": {"cell": {"a": 7.338, "b": 4.305, "c": 8.144, "beta": 107.28}, "sites": [["Rb", "1a", 0, 0, 0], ["Rb", "1e", 0.5, 0.5, 0], ["Na", "1f", 0, 0.5, 0.5], ["U", "1g", 0.5, 0, 0.5], ["Se", "2m", 0.2646, 0, 0.6952], ["Se", "2n", 0.287, 0.5, 0.3072]], "relaxed_in": "r²SCAN+rVV10", "before_relaxation": {"source": "a calculated one from the Alexandria database", "space_group": "P2/m", "cell": {"a": 7.533, "b": 4.337, "c": 8.244, "beta": 107.36}, "sites": [["Rb", "1a", 0, 0, 0], ["Rb", "1e", 0.5, 0.5, 0], ["Na", "1f", 0, 0.5, 0.5], ["U", "1g", 0.5, 0, 0.5], ["Se", "2m", 0.2684, 0, 0.6928], ["Se", "2n", 0.2917, 0.5, 0.3086]]}}, "notes_on_the_results": {"notes": ["Through its 6 Se, Na shares edges with 2 Na and 4 U. Through its 6 Se, U shares edges with 4 Na and 2 U. That count leaves out Rb."]}, "run_times": {"relaxation_and_ground_state": ["The learned potential PET-OMat, first guess at the structure, which DFT may not use (8 atoms): 14 s on 4 vCPUs (Intel Xeon).", "r²SCAN+rVV10 single point, 3 runs (8 atoms): from 6 s (50 k-points, light settings) to 16 s (36 k-points, spin-polarised) on 4 vCPUs (Intel Xeon), summing to 32 s.", "r²SCAN+rVV10 single point, 11 runs (spin-polarised): from 7 s (16 atoms, 3×3×3 k-mesh, light settings) to 26 s (16 atoms, 84 k-points) on 16 vCPUs (Intel Xeon), summing to 2.7 min.", "r²SCAN+rVV10 relaxation (8 atoms, 80 k-points, spin-polarised, 6 steps): 1.7 min on 16 vCPUs (Intel Xeon).", "r²SCAN+rVV10 single point, 4 runs (8 atoms, spin-polarised, light settings): from 24 s (54 k-points) to 29 s (60 k-points) on 4 vCPUs, summing to 1.8 min.", "r²SCAN+rVV10 single point with band energies, 4 runs (16 atoms, spin-polarised): from 24 s (30 k-points, bands at 13 k-points) to 58 s (84 k-points, bands at 74 k-points) on 16 vCPUs (Intel Xeon), summing to 2.5 min.", "r²SCAN+rVV10+SOC single point with band energies, 2 runs (16 atoms, 30 k-points): 46 s (bands at 13 k-points) and 63 s (with a search for the band edges over many further k-points) on 16 vCPUs.", "Together these used 2.5 vCPU-hours."]}}